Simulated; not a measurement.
{"title": "A matched pair for the selective deposition of Mo: MoCl₅, with Hhfac as the inhibitor, on Mo(110) and on SiO₂", "precursor": "MoCl₅ [molybdenum pentachloride]", "inhibitor": "Hhfac [hexafluoroacetylacetone (enol)]", "co-reactant": "H₂ [hydrogen]", "series": ["Selective deposition: MoCl₅ [molybdenum pentachloride], after each inhibitor, on two surfaces. The first is bare Mo(110), and the second is amorphous SiO₂ with 4.1 OH per nm²"], "method": "Plane-wave PAW DFT, on periodic slabs. Learned potentials quenched any glass and proposed the poses and paths, and r²SCAN+rVV10 refined the lowest, so it gives the structures, bond lengths and charges. The other functionals' energies are single points on those structures, with hybrids only where the slab has a gap. A lower pose or path may exist, and only a few sorts of first reaction were searched. On a layer those were up to three sorts at what is left of the surface, and one attack on the inhibitor.", "known_errors": "Such calculations failed our test of whether they predict a measured selectivity. A kinetic rule, which we fixed beforehand, turned their energies into a call of growth on one surface, on the other, or with no selectivity. It was right for 22 of 50 published cases (44%), where always saying “no selectivity” is right for 25. Of the 25 selective cases it got 6 and had 3 backwards, and it called 9 of the other 25 selective. Where all the functionals agreed it was right for 19 of 38. On 24 further cases it got 11, as does that same guess. This tests the slabs, the energies and that rule together, and says nothing of any one energy's accuracy. The simpler comparisons of rates that are given here weren't tested themselves, and neither they nor the methods' agreement should be read as a forecast of whether or where a film grows. Each surface is one small, ideal patch, which is taken to stay as it is. A rate is that of the most reactive site that was found, however scarce, so a face with few such sites can seem as reactive as one with many. Steps, grain boundaries, dirt, later reactions, the precursor's decomposition in the gas and the growth of nuclei are left out, so a ratio of first steps' rates isn't a film's selectivity. This method's transition states missed our check against measurements: r²SCAN+rVV10 put 18 of 19, mostly of small molecules on silicon and metals, lower against the gas than experiments do, and was off by 0.38 eV on average (76% of their mean size, or 3.7 decades in a rate at 250 °C), and rev-vdW-DF2 by 0.30 eV (59%). A second check judged r²SCAN+rVV10's mean errors by pass marks that we fixed beforehand. Its measurements are mostly of small molecules, and its desorptions mostly of weakly bound ones, near 200 K. The 55 free-energy barriers to desorption from metals were 22% off, mostly too high, which passes, but is no better than guessing one value for all (rev-vdW-DF2 was 30% off, mostly too low, and misses). Without Au and Ag r²SCAN+rVV10's error is 32%, which would miss. The 31 on bare oxides and graphite were 18% off, which passes (rev-vdW-DF2 was 29% off, and misses). The 20 prefactors of desorption were 1.5 decades off, mostly too high, which only just passes, but is no better than guessing one value for all. The 16 free-energy barriers to a first reaction on metals were 26% off, mostly too low, which misses (rev-vdW-DF2 was 26% off, mostly too low, and misses). The 14 free-energy barriers to a layer's decomposition on metals were 51% off, mostly too high, which misses, and is no better than guessing one value for all (rev-vdW-DF2 was 50% off, and misses). The worst was four times too high, in a perfect layer that left its fragments no free site, and 3 more layers gave no value. The 10 chances that a precursor reacts at a collision were 4.2 decades off, too high in 8, which misses, and is no better than guessing one value for all (rev-vdW-DF2 was 4.0 decades off, too high in 8, and misses). About half of those references are our estimates from the dose that saturates a face, whereas the calculation is for its best site. The 12 chances that H₂ or CH₄ reacts at a collision with a metal were 1.6 decades off, too high in 12, which passes (rev-vdW-DF2 was 1.0 decades off, too high in 10, and passes). The 43 full layers' densities were 27% off, which misses. On metals the outcome was right for 42 of 43 molecules that react on heating, and 18 of 27 that leave whole, which misses. Another 5 of its slowest cases hadn't ended. No rate was checked for a precursor of Mo, Ru or Hf, on a native oxide, or for any precursor on a layer. The SiO₂ slab isn't in its lowest form. The values here count from the slab as it was prepared, unless they say otherwise.", "definitions": "Energies are electronic ones, in eV, with no zero-point term. A binding energy, a top and a reaction energy count from the surface and the molecule apart, and are negative where they lie lower. A reaction's top is its highest saddle, or what stands in for one, and its products may lie higher still. Its barrier is that top above the whole molecule's bound state, as it's given. No barrier was searched between that state and the gas or a path's start, so the desorption barrier is taken as the binding's size. A reaction's values are those of the site where its path was followed, and its product may lie lower at another. A table of the fastest reaction's rates takes each method's own fastest at each temperature. But on a layer each reaction's way in from the gas was followed too, and gives the top where it's the harder step. A layer's loss counts from the intact layer, with any co-reactant apart. It's that of one of the better-held molecules, so a weaker one may go sooner, and the last ones later. A method that has no value for it is given r²SCAN+rVV10's in the fates. Those and the uptakes are a freshly dosed layer's, before any co-reactant. A star marks what is bound to the surface, and ·H a molecule or ligand that has taken up a hydrogen.", "rates": {"about": "Rates are by transition-state theory, from each named method's energies on r²SCAN+rVV10's structures, with a value for each temperature. The spread is the range of the methods' logarithms. rev-vdW-DF2 and optB88-vdW are close kin, so their agreement shows little. Gases are ideal, with their translation, rigid rotation, symmetry number and spin. Calculated vibrations are r²SCAN+rVV10's harmonic ones, of the whole molecule and of the surface's light atoms that it engages. A small imaginary one counts as real, and any under 50 cm⁻¹ is raised to that. Vibrations from the clean face are r²SCAN+rVV10's harmonic ones for the same sort of state without the inhibitor, so they leave out any entropy that crowding takes. Estimated vibrations come from a rule of ours, which turns a gas's rigid motions into soft vibrations and is fitted to calculated ones, so their prefactors are only typical ones. On 919 calculated states, most of them outside that fit, it misses the free energy's thermal part by 12% on average (about 13-fold in a rate at 280 °C), and by far more with bulky ligands, so it's shifted to match a like calculated state where there is one. Every site is taken to cover 0.2 nm², to match the calculated one, to ignore its neighbours and to trap each molecule that strikes it while it's empty. Desorption follows from that by detailed balance. “At once” marks a constant over kT/h, about 10¹³ s⁻¹, where this theory fails and no spread is given. A reaction's rate is how fast an unreacted site is converted for good, if that were its only reaction. A product can fall back until its by-product leaves, or until a further step uses it up, which is assumed to take a second. Only the time that a site spends unreacted is counted, so a rate can exceed that step's. A reaction with no barrier, whose product lies below the bound molecule, is taken straight from the gas, with no wait as that molecule, so its rate is an upper limit. A layer's group that leaves as a molecule counts as lost only once it's in the gas. An H atom that splits off an arriving molecule on a metal is assumed not to return. The rate includes the wait for a molecule, so it can't exceed the collisions, and methods that all reach that limit may still differ on the barrier. Tunnelling, other conformers and a weakly bound molecule's free gliding are left out, so the spread isn't the whole error. These are single steps on an ideal face, and not rates of growth.", "celsius": [250, 400, 550], "pressures_Pa": {"precursor": 10, "inhibitor": 100, "co-reactant": 100}}, "surfaces": {"Mo(110)": {"is": "bare Mo(110)", "work_function_eV": {"r²SCAN+rVV10": 4.74}}, "SiO₂": {"is": "amorphous SiO₂ with 4.1 OH per nm²", "note": "This is one patch of 1.5 nm² of one glass, whose sites differ from each other and from other patches'. It has strained small rings, and hollows about 5 Å deep.", "slab's_band_edges_from_the_vacuum_eV": {"r²SCAN+rVV10": {"highest_filled": -8.15, "lowest_empty": -1.93}, "HSE06-D3(BJ)": {"highest_filled": -9.09, "lowest_empty": -1.75}}}}, "precursor_on_the_clean_surfaces": {"Mo(110)": {"cell": "1.12 nm², 64 atoms before the gas, 3×3 k-points and 510 eV", "doubts": ["Some of these results are doubtful; see the notes after them."], "whole_molecule": {"held_by": "4 bonds between its Mo and the face's Mo and 8 bonds between its Cl and the face's Mo", "shortest_distances_Å": {"its Mo to the face's Mo": 2.58, "its Cl to the face's Mo": 2.41}, "its_most_stretched_bond": "Mo–Cl, by 16%", "bader_charge_of_the_bound_molecule_e": -1.8, "binding_energy_eV": {"r²SCAN+rVV10": -6.78, "rev-vdW-DF2": -6.31, "optB88-vdW": -6.23, "spread": "0.55 eV (8%)"}, "vibrations": "calculated", "desorption": {"log10_prefactor_per_second_at_400_C": 17.4, "log10_rate_constant_per_second": {"r²SCAN+rVV10": [-46.6, -32.3, -23.3], "rev-vdW-DF2": [-42.0, -28.8, -20.4], "optB88-vdW": [-41.3, -28.2, -19.9], "spread": [5.3, 4.1, 3.4]}}}, "fastest_reaction_by_r²SCAN+rVV10_at_400_C": {"equation": "MoCl₅ → MoCl₄* + Cl*", "doubts": ["Some of these results are doubtful; see the notes after them."], "sort": "scission of its Mo–Cl bond", "bader_charge_of_the_gas's_atoms_at_its_end_e": -2.19, "reaction_energy_eV": {"r²SCAN+rVV10": -7.56, "rev-vdW-DF2": -6.98, "optB88-vdW": -6.85, "spread": "0.71 eV (9%)"}, "vibrations": "calculated", "notes_on_the_results": {"doubts": ["No barrier was found on the path to its product, so its rate is an upper limit."]}}, "notes_on_the_results": {"doubts": ["The search for poses also met a reacted state (MoCl₅ → MoCl₃* + Cl* + Cl*) at about -7.7 eV in r²SCAN+rVV10, below the bound molecule and every product on the surface that is given. No path to it is given, so the molecule may be held more firmly than these values and rates suggest."]}}, "SiO₂": {"cell": "1.45 nm², 101 atoms before the gas, 1×1 k-points and 540 eV", "whole_molecule": {"held_by": "1 bond between its Mo and the face's O and 1 hydrogen bond between its Cl and the face's H", "shortest_distances_Å": {"its Mo to the face's O": 2.28, "its Cl to the face's H": 2.11}, "bader_charge_of_the_bound_molecule_e": -0.04, "binding_energy_eV": {"r²SCAN+rVV10": -1.08, "rev-vdW-DF2": -0.9, "optB88-vdW": -1.18, "HSE06-D3(BJ)": -1.15, "spread": "0.28 eV (26%)"}, "vibrations": "calculated", "desorption": {"log10_prefactor_per_second_at_400_C": 17.6, "log10_rate_constant_per_second": {"r²SCAN+rVV10": [8.3, 10.4, 11.7], "rev-vdW-DF2": [10.0, 11.7, 12.8], "optB88-vdW": [7.4, 9.7, 11.1], "HSE06-D3(BJ)": [7.6, 9.9, 11.3], "spread": [2.6, 2.0, 1.7]}}}, "fastest_reaction_by_r²SCAN+rVV10_at_400_C": {"equation": "O–H* + MoCl₅ → O–MoCl₄* + HCl", "doubts": ["Some of these results are doubtful; see the notes after them."], "sort": "exchange of its Cl with the face's O–H", "lengths_at_its_top_Å": {"O–H, parting": 1.83, "H–Cl, forming": 1.31, "Mo–O, forming": 1.96}, "reaction_energy_with_the_by_product_in_the_gas_eV": {"r²SCAN+rVV10": -0.2, "rev-vdW-DF2": -0.15, "optB88-vdW": -0.4, "HSE06-D3(BJ)": -0.35, "spread": "0.25 eV (125%)"}, "the_same_with_the_product_settled_to_a_lower_form_which_the_rates_do_not_use_eV": {"r²SCAN+rVV10": -0.67, "rev-vdW-DF2": -0.5, "optB88-vdW": -0.65, "HSE06-D3(BJ)": -0.72, "spread": "0.22 eV (33%)"}, "desorption_barrier_of_the_by_product_eV": {"r²SCAN+rVV10": 0.34, "rev-vdW-DF2": 0.31, "optB88-vdW": 0.4, "HSE06-D3(BJ)": 0.37, "spread": "0.09 eV (26%)"}, "vibrations": "calculated", "log10_prefactor_per_second_at_400_C": 13.3, "notes_on_the_results": {"doubts": ["Another proposed path, which might be lower, came to nothing in DFT."]}}, "other_reactions": [{"equation": "MoCl₅ → MoCl₄* + Cl*", "no_result": "DFT followed it, but its top, its product or its rate was unsound, so its values are left out. As calculated it wasn't clearly faster than those that are given, though it might be."}]}}, "inhibitor_on_the_clean_surfaces": {"Mo(110)": {"cell": "1.12 nm², 64 atoms before the gas, 3×3 k-points and 570 eV", "whole_molecule": {"held_by": "4 bonds between its C and the face's Mo and 3 bonds between its O and the face's Mo", "shortest_distances_Å": {"its C to the face's Mo": 2.16, "its O to the face's Mo": 2.1}, "its_most_stretched_bond": "O–C, by 14%", "bader_charge_of_the_bound_molecule_e": -1.72, "binding_energy_eV": {"r²SCAN+rVV10": -3.65, "rev-vdW-DF2": -3.14, "optB88-vdW": -3.2, "spread": "0.51 eV (14%)"}, "vibrations": "calculated", "desorption": {"log10_prefactor_per_second_at_400_C": 19.1, "log10_rate_constant_per_second": {"r²SCAN+rVV10": [-15.4, -7.7, -2.8], "rev-vdW-DF2": [-10.5, -3.9, 0.3], "optB88-vdW": [-11.1, -4.3, -0.1], "spread": [4.9, 3.8, 3.1]}}}, "fastest_reaction_by_r²SCAN+rVV10_at_400_C": {"equation": "Hhfac → C₅HF₆O₂* + H*, by C–H scission", "doubts": ["Some of these results are doubtful; see the notes after them."], "sort": "scission of one of its C–H bonds", "lengths_at_its_top_Å": {"C–H, parting": 1.42}, "bader_charge_of_the_gas's_atoms_at_its_end_e": -2.4, "vibrations": "calculated", "log10_prefactor_per_second_at_400_C": 13.6, "notes_on_the_results": {"doubts": ["By r²SCAN+rVV10 at 400 °C its H could return within a second, so its rate holds only if that H is carried off.", "Its reaction energy is that of a lower form of the product, to which no way was calculated."]}}, "other_reactions": [{"equation": "Hhfac → hfac* + H*, by O–H scission", "doubts": ["Some of these results are doubtful; see the notes after them."], "notes_on_the_results": {"doubts": ["Another proposed path, which might be lower, came to nothing in DFT.", "Its reaction energy is that of a lower form of the product, to which no way was calculated."]}}]}, "SiO₂": {"cell": "1.45 nm², 101 atoms before the gas, 1×1 k-points and 570 eV", "whole_molecule": {"held_by": "1 hydrogen bond between its O and the face's H", "shortest_distances_Å": {"its O to the face's H": 1.84}, "bader_charge_of_the_bound_molecule_e": 0.0, "binding_energy_eV": {"r²SCAN+rVV10": -0.92, "rev-vdW-DF2": -0.8, "optB88-vdW": -1.08, "HSE06-D3(BJ)": -0.84, "ωB97M-V": -0.91, "spread": "0.28 eV (30%)"}, "vibrations": "calculated", "desorption": {"log10_prefactor_per_second_at_400_C": 18.0, "log10_rate_constant_per_second": {"r²SCAN+rVV10": [10.5, 12.2, "at once"], "rev-vdW-DF2": [11.7, 13.1, "at once"], "optB88-vdW": [9.0, 11.0, 12.3], "HSE06-D3(BJ)": [11.3, 12.8, "at once"], "ωB97M-V": [10.6, 12.3, "at once"], "spread": [2.7, 2.1, null]}}}, "fastest_reaction_by_r²SCAN+rVV10_at_400_C": {"equation": "OH* + Hhfac → hfac* + H₂O", "sort": "condensation of its O–H with the face's O–H group", "lengths_at_its_top_Å": {"O–H, parting": 1.34, "Si–O, parting": 1.76, "H–O, forming": 1.1, "Si–O, forming": 2.14}, "reaction_energy_with_the_by_product_in_the_gas_eV": {"r²SCAN+rVV10": 0.0, "rev-vdW-DF2": 0.1, "optB88-vdW": -0.19, "HSE06-D3(BJ)": 0.01, "ωB97M-V": -0.12, "spread": "0.29 eV"}, "desorption_barrier_of_the_by_product_eV": {"r²SCAN+rVV10": 0.39, "rev-vdW-DF2": 0.31, "optB88-vdW": 0.36, "HSE06-D3(BJ)": 0.31, "ωB97M-V": 0.35, "spread": "0.08 eV (21%)"}, "vibrations": "calculated", "log10_prefactor_per_second_at_400_C": 10.6}, "other_reactions": [{"equation": "Hhfac → hfac* + H*, by O–H scission, opening one of the face's Si–O bonds", "notes_on_the_results": {"doubts": ["At 400 °C its product mostly falls back."]}}]}}, "inhibitor_layers": {"Mo(110)": {"form": "a layer of C₅HO₂F₆ from Hhfac, held by C–Mo, O–Mo and F–Mo bonds (Hhfac → C₅HO₂F₆* + ½ H₂)", "molecules_in_the_cell": 4, "molecules_per_nm2": 2.6, "height_Å": 4.6, "bonds_to_the_face": {"O–Mo": {"for_each_molecule": 4.0, "mean_Å": 2.14}, "C–Mo": {"for_each_molecule": 3.2, "mean_Å": 2.35}, "F–Mo": {"for_each_molecule": 0.5, "mean_Å": 2.43}}, "share_of_the_face_hidden_from_above": 0.97, "widest_opening_from_above_Å": 1.3, "widest_opening_with_one_missing_Å": 3.6, "energy_of_adding_the_first_eV": {"r²SCAN+rVV10": -4.28, "rev-vdW-DF2": -3.86, "optB88-vdW": -3.94, "spread": "0.42 eV (10%)"}, "loss_by_H₂": {"equation": "C₅HF₆O₂* + H₂ → Hhfac + H*", "doubts": ["Some of these results are doubtful; see the notes after them."], "note": "In r²SCAN+rVV10 its top is crossed far faster than this, and the rate is set by the escape of what leaves.", "reaction_energy_with_the_by_product_adsorbed_eV": {"r²SCAN+rVV10": -0.2, "rev-vdW-DF2": -0.03, "optB88-vdW": 0.05, "spread": "0.25 eV (125%)"}, "reaction_energy_with_the_by_product_in_the_gas_eV": {"r²SCAN+rVV10": 3.07, "rev-vdW-DF2": 2.56, "optB88-vdW": 2.83, "spread": "0.51 eV (17%)"}, "vibrations": "calculated", "log10_rate_per_molecule_per_second": {"r²SCAN+rVV10": [-23.0, -13.4, -8.5], "rev-vdW-DF2": [-16.1, -8.9, -5.4], "optB88-vdW": [-18.1, -10.9, -7.0], "spread": [6.9, 4.5, 3.1]}, "notes_on_the_results": {"doubts": ["Its path passes through a minimum at -1.37 eV in r²SCAN+rVV10, and its rate includes the wait there, with another state's vibrations standing in for that minimum's.", "The layer is crowded, in that its weakest molecule gains 1.4 eV less than a lone one in r²SCAN+rVV10. Any one molecule's loss can relieve that, so a fast loss may only thin the layer."]}}}, "SiO₂": {"form": "a layer of C₅HO₂F₆ from Hhfac, held by O–Si bonds, in place of some of the face's OH (Hhfac + OH* → C₅HO₂F₆* + H₂O)", "molecules_in_the_cell": 4, "molecules_per_nm2": 2.8, "height_Å": 4.3, "bonds_to_the_face": {"O–Si": {"for_each_molecule": 1.0, "mean_Å": 1.66}}, "hydrogen_bonds": {"the face's O–H to its O": {"for_each_molecule": 0.5, "mean_Å": 1.79}}, "share_of_the_face_hidden_from_above": 0.89, "widest_opening_from_above_Å": 2.5, "widest_opening_with_one_missing_Å": 3.8, "face's_protons_left_in_the_cell": {"O–H": 2}, "energy_of_adding_the_first_eV": {"r²SCAN+rVV10": 0.0, "rev-vdW-DF2": 0.1, "optB88-vdW": -0.19, "HSE06-D3(BJ)": 0.01, "ωB97M-V": -0.12, "spread": "0.29 eV"}, "notes_on_the_results": {"doubts": ["By r²SCAN+rVV10 this form wouldn't be taken up in 100 s at 100 Pa and then stay for a second, between 100 and 300 °C, so the layer may not form.", "At 200 °C, with the inhibitor at 100 Pa and what it gives off at 0.1 Pa, this layer's free energy is about 0.9 eV a cell above that of a layer of 1 molecule, by r²SCAN+rVV10 and a lone molecule's thermal terms. So it would fill only with more of the inhibitor, or less of that gas."]}}}, "precursor_on_a_full_layer": {"Mo(110)": {"cell": "1.54 nm², with 144 atoms in the slab and its layer, 2×2 k-points and a cutoff of 570 eV", "not_searched": ["The products of an attack at the F that anchors the inhibitor, with a ligand going to the face's Mo didn't keep their bonds as DFT relaxed them."], "whole_molecule": {"held_by": "no bond or hydrogen bond, going by distances", "shortest_distances_Å": {"its Cl to an inhibitor's F": 3.13}, "height_of_its_Mo_above_the_undisturbed_layer's_highest_heavy_atom_Å": 1.9, "bader_charge_of_the_bound_molecule_e": -0.27, "binding_energy_eV": {"r²SCAN+rVV10": -0.62, "rev-vdW-DF2": -0.42, "optB88-vdW": -0.62, "spread": "0.20 eV (32%)"}, "vibrations": "estimated", "desorption": {"log10_rate_constant_per_second": {"r²SCAN+rVV10": [12.2, "at once", "at once"], "rev-vdW-DF2": ["at once", "at once", "at once"], "optB88-vdW": [12.2, "at once", "at once"]}}}}, "SiO₂": "It wasn't calculated, since this layer isn't shown to stay at any of these temperatures, by any of the methods."}, "precursor_on_a_layer_with_one_molecule_missing": {"Mo(110)": {"cell": "1.54 nm², with 130 atoms in the slab and its layer, 2×2 k-points and a cutoff of 570 eV", "not_searched": ["No further reaction was searched, since in the learned potential the precursor reacts freely with the face itself."], "whole_molecule": "No adsorbed state in which it stays whole is given.", "fastest_reaction_by_r²SCAN+rVV10_at_400_C": {"equation": "MoCl₅ → MoCl₄* + Cl*, where the product has changes beyond this equation (1 more Cl parted from the Mo)", "doubts": ["Some of these results are doubtful; see the notes after them."], "sort": "scission of its Mo–Cl bond", "reaction_energy_eV": {"r²SCAN+rVV10": -5.68, "rev-vdW-DF2": -4.99, "optB88-vdW": -4.86, "spread": "0.82 eV (14%)"}, "vibrations": "from the clean face", "notes_on_the_results": {"doubts": ["No barrier was found on the path to its product, so its rate is an upper limit.", "That nothing hinders its way from the gas is the learned potential's finding alone.", "Other bonds changed too, or an inhibitor was pushed up, and the energies include that."]}}, "other_reactions": [{"equation": "MoCl₅ → its products* (Mo–Cl parted)", "doubts": ["Some of these results are doubtful; see the notes after them."], "r²SCAN+rVV10": {"reaction_energy_eV": -3.47}, "notes_on_the_results": {"doubts": ["No barrier was found.", "That nothing hinders its way from the gas is the learned potential's finding alone."]}}], "notes_on_the_results": {"doubts": ["No sound bound state of the whole precursor was found, but a pose reacted as DFT relaxed it."]}}, "SiO₂": "It wasn't calculated, since this layer isn't shown to stay at any of these temperatures, by any of the methods."}, "comparison": {"about": "These are calculated steps on ideal slabs, and no forecast of whether or where a film grows, even where the methods agree. A rule that we built on such steps called 22 of 50 published cases of selective deposition rightly (44%), where always saying “no selectivity” gets 25. What follows comes from the same states as the rates above. The precursor's uptake is how often an empty site gains it for at least a second. Where the bound molecule stays that long, every collision is assumed to count, less any that a calculated saddle before that state turns back. Otherwise it's the collisions times the chance of its likeliest reaction that leaves its central atom there. It has a range where a product can fall back or carry that atom off, or where the whole molecule, if it ignored its neighbours, would fill most sites but leaves within a second, as the further step that uses that state up takes a second or no time. Where r²SCAN+rVV10 has a by-product leave within that second, its calculated exit is the further step, and gives no range. By our own criterion the inhibitor stays where a lone molecule takes the layer's form within 100 s at 100 Pa, and then can't return to the gas within a second. A form that loses an H to a metal, or an acidic one to a bare metallic nitride's N or a metal's adsorbed O (whose hop to the metal is assumed), stays instead unless it's over 0.2 eV uphill in free energy, with that H adsorbed or gone as H₂ at 0.1 Pa, and always where we lack the H's energy. The layer is then taken to be complete, unless heat removes one of its molecules, or takes one over the top of a scission on a metal (other than a β hydrogen's), within a second, which may only thin it, and the precursor then has no rate. Nor has it where a form that wouldn't last crosses such a top, or loses one of two fragments other than H, sooner than it returns to the gas. Otherwise, where no form stays the surface is taken to be clean, though a few molecules may still break there, and where only another form does, whose layer wasn't calculated, the precursor has no rate. A layer is full by our own cut-off on what a further molecule gains, and a missing molecule's site is as it was before the inhibitor came. Further bonds, cross-links and reactions of a molecule's leftover ligands are left out, and only a few sorts of loss were searched. A form that has given off a by-product is assumed not to return, though on a hydroxylated oxide it might, by taking a neighbouring OH's proton.", "the_inhibitor's_fate": {"Mo(110)": {"note": "These leave out its decomposition, which has no calculated rate.", "r²SCAN+rVV10": ["stays unless it decomposes", "stays unless it decomposes", "stays unless it decomposes"], "rev-vdW-DF2": ["stays unless it decomposes", "stays unless it decomposes", "stays unless it decomposes"], "optB88-vdW": ["stays unless it decomposes", "stays unless it decomposes", "stays unless it decomposes"]}, "SiO₂": {"r²SCAN+rVV10": ["reacts too slowly to stay", "reacts too slowly to stay", "reacts too slowly to stay"], "rev-vdW-DF2": ["reacts too slowly to stay", "reacts too slowly to stay", "reacts too slowly to stay"], "optB88-vdW": ["reacts too slowly to stay", "reacts too slowly to stay", "reacts too slowly to stay"], "HSE06-D3(BJ)": ["reacts too slowly to stay", "reacts too slowly to stay", "reacts too slowly to stay"], "ωB97M-V": ["reacts too slowly to stay", "reacts too slowly to stay", "reacts too slowly to stay"]}}, "log10_of_the_precursor's_uptake_on_Mo(110)_over_that_on_SiO₂": {"without the inhibitor": {"r²SCAN+rVV10": [1.0, 1.8, 2.2], "rev-vdW-DF2": [2.0, 2.5, 2.8], "optB88-vdW": [0.0, 0.4, 1.0], "spread": [2.0, 2.1, 1.8]}}, "at_400_C": {"the inhibitor": "By r²SCAN+rVV10, on Mo(110) the inhibitor stays unless it decomposes, and on SiO₂ it reacts too slowly to stay. On Mo(110) no rate is given for the layer's loss by heat. On SiO₂ the inhibitor would react in about 10^4.2 s, so a longer dose or a slightly lower barrier would leave some of it. The film's own surface is like Mo(110), so in this model further doses of the inhibitor would fare on the film as they do there.", "without the inhibitor": "By r²SCAN+rVV10, on Mo(110) the precursor binds by 6.8 eV and stays, and is assumed to be taken up at every collision, which is an upper limit, as any barrier on its way in is left out. On SiO₂ the precursor is taken up by reacting (O–H* + MoCl₅ → O–MoCl₄* + HCl), at about 10^2 s⁻¹. On SiO₂ that reaction may have an easier way than the one that is given, so the rate may be too low. Its calculated uptake is at least tenfold faster on Mo(110) by r²SCAN+rVV10 and rev-vdW-DF2, but within tenfold on the two by optB88-vdW. It's over 1 s⁻¹ on both by all 3 methods."}}, "run_times": {"about": "Measured hours of all the calculations that this pair draws on, most of which other records share. A card is a GPU.", "programs": ["dft", "dft", "PET-MAD-S 1.6.0", "simple-dftd3 1.7"], "r²SCAN+rVV10": {"core_hours": 1738.98, "card_hours": 0.4}, "rev-vdW-DF2": {"core_hours": 146.54}, "optB88-vdW": {"core_hours": 138.55}, "HSE06-D3(BJ)": {"core_hours": 1.46, "card_hours": 0.14}, "ωB97M-V": {"core_hours": 0.21, "card_hours": 0.21}, "searches, and other runs": {"core_hours": 337.73, "card_hours": 0.19}}}